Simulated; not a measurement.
{"formula": "SrGa3Sn", "space_group": "Imm2", "property": "plasma frequency and Fermi velocity", "method": {"name": "r²SCAN", "program": "The DFT code and BoltzTraP2 26.3.1", "known_error": "In our tests on 28 metals, its plasma frequencies missed the measured ones by 13% in the median and were mostly too high, most of all in the magnets Fe and FeSn, at 1.7 and 2.6 times the measured."}, "notes": ["BoltzTraP2 interpolated the bands from 308 irreducible k-points. The sums over the Fermi surface are at 300 K, without spin–orbit coupling. The plasma frequency is Drude's, unscreened. All electrons are taken to have one mean free path λ, which isn't calculated. Correlations that make electrons heavier are left out.", "The remaining notes are on the crystal's structure and ground state.", "r²SCAN puts grey tin, the reference for Sn, about 0.1 eV per atom too far below white tin, the metal (against the real difference in Mehl et al., arXiv:2010.07168). So a metal's formation energy can be about 0.1 eV too high for each Sn atom, as our fit to measured intermetallics also finds, with a wide scatter. That changes its energy above the hull only where elemental Sn is a competing phase."], "structure": {"cell": {"a": 4.559, "b": 4.924, "c": 10.602}, "sites": [["Sr", "2a", 0, 0, 0], ["Ga", "2a", 0, 0, 0.3645], ["Ga", "2b", 0, 0.5, 0.2664], ["Ga", "2b", 0, 0.5, 0.7503], ["Sn", "2a", 0, 0, 0.6185]], "relaxed_in": "r²SCAN", "starting_structure": "a calculated one from the Alexandria database"}, "values": {"plasma_frequency_eV": 5.53, "rms_fermi_velocity_1e5_m_per_s": 10.9, "resistivity_times_mean_free_path_1e-16_ohm_m2": 19.4, "lowest_plasma_frequency_eV": 2.08, "highest_plasma_frequency_eV": 7.63, "resistivity_times_mean_free_path_along_best_axis_1e-16_ohm_m2": 11.1, "resistivity_times_mean_free_path_along_worst_axis_1e-16_ohm_m2": 80.1}, "ground_state": {"method": "r²SCAN", "program": "dft", "energy_above_hull_meV_per_atom": 58, "magnetic_order": "none"}, "notes_on_the_results": {"notes": ["The plasma frequency is 7.63 eV along b, 5.39 along a and 2.08 along c, with a root mean square of 5.53. On their own k-mesh, these sums have 0.23 states per eV and atom at the Fermi level.", "The resistivity times λ is 11.1 × 10⁻¹⁶ Ω m² along b, 19.3 along a and 80.1 along c, with a harmonic mean of 19.4."]}, "run_times": {"this_property": ["r²SCAN single point with band energies, 3 runs (5 atoms, 432 k-points): from 24 s (bands at 110 k-points) to 48 s (bands at 320 k-points) on 4 vCPUs, summing to 1.9 min.", "BoltzTraP2, band interpolation and Boltzmann transport, 2 runs (5 atoms, 5 bands): 11 s (110 irreducible k-points) and 11 s (308 irreducible k-points) on 4 vCPUs (AMD EPYC).", "Together these used 9.1 vCPU-minutes."]}}